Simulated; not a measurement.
{"formula": "ZrW2B4", "space_group": "Immm", "property": "plasma frequency and Fermi velocity", "method": {"name": "r²SCAN", "program": "The DFT code and BoltzTraP2 26.3.1", "known_error": "In our tests on 28 metals, its plasma frequencies missed the measured ones by 13% in the median and were mostly too high, most of all in the magnets Fe and FeSn, at 1.7 and 2.6 times the measured."}, "notes": ["BoltzTraP2 interpolated the bands from 1163 irreducible k-points. The sums over the Fermi surface are at 300 K, without spin–orbit coupling. The plasma frequency is Drude's, unscreened. All electrons are taken to have one mean free path λ, which isn't calculated. Correlations that make electrons heavier are left out."], "structure": {"cell": {"a": 3.131, "b": 3.297, "c": 13.889}, "sites": [["Zr", "2a", 0, 0, 0], ["W", "4j", 0.5, 0, 0.1883], ["B", "4i", 0, 0, 0.431], ["B", "4j", 0.5, 0, 0.3623]], "relaxed_in": "r²SCAN", "starting_structure": "a calculated one from the Alexandria database"}, "values": {"plasma_frequency_eV": 5.71, "rms_fermi_velocity_1e5_m_per_s": 6.89, "resistivity_times_mean_free_path_1e-16_ohm_m2": 11.0, "lowest_plasma_frequency_eV": 5.4, "highest_plasma_frequency_eV": 5.98, "resistivity_times_mean_free_path_along_best_axis_1e-16_ohm_m2": 10.2, "resistivity_times_mean_free_path_along_worst_axis_1e-16_ohm_m2": 12.2}, "ground_state": {"method": "r²SCAN", "program": "dft", "energy_above_hull_meV_per_atom": 55, "magnetic_order": "none"}, "notes_on_the_results": {"notes": ["The plasma frequency is 5.98 eV along b, 5.74 along a and 5.40 along c, with a root mean square of 5.71. On their own k-mesh, these sums have 0.27 states per eV and atom at the Fermi level.", "The resistivity times λ is 10.2 × 10⁻¹⁶ Ω m² along b, 10.9 along a and 12.2 along c, with a harmonic mean of 11.0."]}, "run_times": {"this_property": ["r²SCAN single point with band energies, 3 runs (7 atoms, 640 k-points): from 11 s (bands at 192 k-points) to 20 s (bands at 320 k-points) on 4 vCPUs (AMD EPYC), summing to 46 s.", "r²SCAN single point with band energies, 2 runs (7 atoms, 640 k-points): 7 s (bands at 484 k-points) and 11 s (bands at 1,163 k-points) on 16 vCPUs (AMD EPYC).", "BoltzTraP2, band interpolation and Boltzmann transport, 3 runs (7 atoms, 4 bands): from 11 s (484 irreducible k-points) to 22 s (1,163 irreducible k-points) on 4 vCPUs (Intel Xeon), summing to 45 s.", "Together these used 11 vCPU-minutes."]}}